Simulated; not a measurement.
{"series": "A molecule breaks one of a surface atom's bonds (the etchant: HF; the proton's relay: a group of the surface; the surface: amorphous Si₂N₂O with 1.7 NH₂, 3.4 OH and 3.4 NH per nm²; the site: 1; the atom's end groups at first: F; the kind of bond: one to the solid; the earlier steps' gas: HF)", "what_changes": "the number of earlier steps on that atom, and where an atom has unlike bonds the one that breaks", "about": "These values are gathered from the members' own records, and the series may have further members that aren't given here. A pair of members is compared in the methods that have both. The methods disagree on it if two put it in opposite orders, each by more than any stated margin, and it's otherwise too close to tell if one is within that margin. Signs are counted likewise. A percentage is null where the mean size is within the margin. Agreement between methods doesn't show that they're right.", "quantities": [{"quantity": "the barrier from the lowest earlier minimum on the surface to the saddle, in eV", "methods_and_checks": ["Plane-wave PAW DFT on slabs in VASP 6.6.1, with no zero-point terms. A learned potential proposed the structures, r²SCAN+rVV10 converged them, and any other method is a single point on those. Where 17 saddles from the same search were set against experiments, mostly for small molecules on silicon and metals, r²SCAN+rVV10's energy from the gas was off by 0.38 eV on average (70% of their mean size), and too low in 16. Against seven measured activation energies of eliminations from silanes, halodisilanes and germanes in the gas, r²SCAN+rVV10 with zero-point terms was off by 0.18 eV on average (8%), and missed our mark on the changes between like reactions (0.28 eV off, or about 100% of their mean size). On those molecules ωB97M-V (7%) and CCSD(T) (5%) met our marks. The highest step of one atom's removal didn't predict the measured activation energies of eight whole etches of Si and SiO₂, and missed our mark. Three of those, all by halogens or their atoms, had a stage for which no path to a stable product was found, and the other five were off by 0.8 eV on average (about 80%). These checks, and any counts of repeated searches, are from calculations in our DFT code, another code. The quickest 26 of 28 steps that were searched afresh in both codes had the same sort of outcome, though in one a search found only a part of the path. Their r²SCAN+rVV10 barriers and other energies differed by a mean 0.018 eV (under 2%), and by at most 0.05 eV but for two reaction energies (0.13 and 0.28 eV), whose searches probably found different products. The other 2 weren't compared. RPBE has no dispersion term, so can put a state that dispersion binds, as it does a large adsorbed molecule, far too high. The methods' agreement is therefore also counted without it."], "members": [{"member": "0, (*NH)₂(*O)SiF, bond to *O (a back bond)", "note": "Its own record lists a doubt.", "r²SCAN+rVV10": 1.77, "HSE06-D3(BJ)": 1.92, "rev-vdW-DF2": 1.59, "RPBE": 1.78}, {"member": "1, (*NH)(*O)SiF₂, bond to *NH (a back bond)", "note": "Its own record lists a doubt. The bond may stay as a dative one, so this is an addition across it.", "r²SCAN+rVV10": 1.16, "HSE06-D3(BJ)": 1.28, "rev-vdW-DF2": 1.21, "RPBE": 1.46}, {"member": "1, (*NH)(*O)SiF₂, bond to *O (a back bond)", "note": "Its own record lists a doubt.", "r²SCAN+rVV10": 1.07, "HSE06-D3(BJ)": 1.18, "rev-vdW-DF2": 1.1, "RPBE": 1.36}, {"member": "2, (*O)SiF₃, bond to *O (a back bond)", "note": "Its own record lists a doubt. The search also met a form of this surface that is 0.3 eV lower in r²SCAN+rVV10, in which the dative NH₂ has passed a proton to a neighbouring NH₂. So the site as described, from which the energies count, is only metastable.", "r²SCAN+rVV10": 1.35, "HSE06-D3(BJ)": 1.44, "rev-vdW-DF2": 1.41, "RPBE": 1.36}], "agreement": {"margin": 0.03, "all methods but RPBE": {"on_each_member's_sign": {"agree": 4, "disagree": 0}, "on_each_pair's_order": {"agree": 6, "disagree": 0}}, "all methods": {"on_each_member's_sign": {"agree": 4, "disagree": 0}, "on_each_pair's_order": {"agree": 4, "disagree": 1, "too_close_to_tell": 1}}, "HSE06-D3(BJ) against r²SCAN+rVV10": {"on_each_member's_sign": {"agree": 4, "disagree": 0}, "on_each_pair's_order": {"agree": 6, "disagree": 0}, "mean_difference": 0.117, "mean_absolute_difference_as_percent_of_the_mean_size": 8.8, "mean_absolute_difference_in_changes_between_members_as_percent_of_their_mean_size": 8.3}, "rev-vdW-DF2 against r²SCAN+rVV10": {"on_each_member's_sign": {"agree": 4, "disagree": 0}, "on_each_pair's_order": {"agree": 6, "disagree": 0}, "mean_difference": -0.01, "mean_absolute_difference_as_percent_of_the_mean_size": 6.0, "mean_absolute_difference_in_changes_between_members_as_percent_of_their_mean_size": 32.3}, "RPBE against r²SCAN+rVV10": {"on_each_member's_sign": {"agree": 4, "disagree": 0}, "on_each_pair's_order": {"agree": 4, "disagree": 1, "too_close_to_tell": 1}, "mean_difference": 0.153, "mean_absolute_difference_as_percent_of_the_mean_size": 11.4, "mean_absolute_difference_in_changes_between_members_as_percent_of_their_mean_size": 50.2}}}, {"quantity": "the largest rise on the whole way from the reactants to the products, any desorption included, in eV", "methods_and_checks": ["Plane-wave PAW DFT on slabs in VASP 6.6.1, with no zero-point terms. A learned potential proposed the structures, r²SCAN+rVV10 converged them, and any other method is a single point on those. Where 17 saddles from the same search were set against experiments, mostly for small molecules on silicon and metals, r²SCAN+rVV10's energy from the gas was off by 0.38 eV on average (70% of their mean size), and too low in 16. Against seven measured activation energies of eliminations from silanes, halodisilanes and germanes in the gas, r²SCAN+rVV10 with zero-point terms was off by 0.18 eV on average (8%), and missed our mark on the changes between like reactions (0.28 eV off, or about 100% of their mean size). On those molecules ωB97M-V (7%) and CCSD(T) (5%) met our marks. The highest step of one atom's removal didn't predict the measured activation energies of eight whole etches of Si and SiO₂, and missed our mark. Three of those, all by halogens or their atoms, had a stage for which no path to a stable product was found, and the other five were off by 0.8 eV on average (about 80%). These checks, and any counts of repeated searches, are from calculations in our DFT code, another code. The quickest 26 of 28 steps that were searched afresh in both codes had the same sort of outcome, though in one a search found only a part of the path. Their r²SCAN+rVV10 barriers and other energies differed by a mean 0.018 eV (under 2%), and by at most 0.05 eV but for two reaction energies (0.13 and 0.28 eV), whose searches probably found different products. The other 2 weren't compared. RPBE has no dispersion term, so can put a state that dispersion binds, as it does a large adsorbed molecule, far too high. The methods' agreement is therefore also counted without it."], "members": [{"member": "0, (*NH)₂(*O)SiF, bond to *O (a back bond)", "note": "Its own record lists a doubt.", "r²SCAN+rVV10": 1.77, "HSE06-D3(BJ)": 1.92, "rev-vdW-DF2": 1.59, "RPBE": 1.78}, {"member": "1, (*NH)(*O)SiF₂, bond to *NH (a back bond)", "note": "Its own record lists a doubt. The bond may stay as a dative one, so this is an addition across it.", "r²SCAN+rVV10": 1.16, "HSE06-D3(BJ)": 1.28, "rev-vdW-DF2": 1.21, "RPBE": 1.46}, {"member": "1, (*NH)(*O)SiF₂, bond to *O (a back bond)", "note": "Its own record lists a doubt.", "r²SCAN+rVV10": 1.07, "HSE06-D3(BJ)": 1.18, "rev-vdW-DF2": 1.1, "RPBE": 1.36}, {"member": "2, (*O)SiF₃, bond to *O (a back bond)", "note": "Its own record lists a doubt. The search also met a form of this surface that is 0.3 eV lower in r²SCAN+rVV10, in which the dative NH₂ has passed a proton to a neighbouring NH₂. So the site as described, from which the energies count, is only metastable.", "r²SCAN+rVV10": 1.35, "HSE06-D3(BJ)": 1.44, "rev-vdW-DF2": 1.41, "RPBE": 1.36}], "agreement": {"margin": 0.03, "all methods but RPBE": {"on_each_member's_sign": {"agree": 4, "disagree": 0}, "on_each_pair's_order": {"agree": 6, "disagree": 0}}, "all methods": {"on_each_member's_sign": {"agree": 4, "disagree": 0}, "on_each_pair's_order": {"agree": 4, "disagree": 1, "too_close_to_tell": 1}}, "HSE06-D3(BJ) against r²SCAN+rVV10": {"on_each_member's_sign": {"agree": 4, "disagree": 0}, "on_each_pair's_order": {"agree": 6, "disagree": 0}, "mean_difference": 0.117, "mean_absolute_difference_as_percent_of_the_mean_size": 8.8, "mean_absolute_difference_in_changes_between_members_as_percent_of_their_mean_size": 8.3}, "rev-vdW-DF2 against r²SCAN+rVV10": {"on_each_member's_sign": {"agree": 4, "disagree": 0}, "on_each_pair's_order": {"agree": 6, "disagree": 0}, "mean_difference": -0.01, "mean_absolute_difference_as_percent_of_the_mean_size": 6.0, "mean_absolute_difference_in_changes_between_members_as_percent_of_their_mean_size": 32.3}, "RPBE against r²SCAN+rVV10": {"on_each_member's_sign": {"agree": 4, "disagree": 0}, "on_each_pair's_order": {"agree": 4, "disagree": 1, "too_close_to_tell": 1}, "mean_difference": 0.153, "mean_absolute_difference_as_percent_of_the_mean_size": 11.4, "mean_absolute_difference_in_changes_between_members_as_percent_of_their_mean_size": 50.2}}}, {"quantity": "the saddle's energy from the gas, in eV", "methods_and_checks": ["Plane-wave PAW DFT on slabs in VASP 6.6.1, with no zero-point terms. A learned potential proposed the structures, r²SCAN+rVV10 converged them, and any other method is a single point on those. Where 17 saddles from the same search were set against experiments, mostly for small molecules on silicon and metals, r²SCAN+rVV10's energy from the gas was off by 0.38 eV on average (70% of their mean size), and too low in 16. Against seven measured activation energies of eliminations from silanes, halodisilanes and germanes in the gas, r²SCAN+rVV10 with zero-point terms was off by 0.18 eV on average (8%), and missed our mark on the changes between like reactions (0.28 eV off, or about 100% of their mean size). On those molecules ωB97M-V (7%) and CCSD(T) (5%) met our marks. The highest step of one atom's removal didn't predict the measured activation energies of eight whole etches of Si and SiO₂, and missed our mark. Three of those, all by halogens or their atoms, had a stage for which no path to a stable product was found, and the other five were off by 0.8 eV on average (about 80%). These checks, and any counts of repeated searches, are from calculations in our DFT code, another code. The quickest 26 of 28 steps that were searched afresh in both codes had the same sort of outcome, though in one a search found only a part of the path. Their r²SCAN+rVV10 barriers and other energies differed by a mean 0.018 eV (under 2%), and by at most 0.05 eV but for two reaction energies (0.13 and 0.28 eV), whose searches probably found different products. The other 2 weren't compared. RPBE has no dispersion term, so can put a state that dispersion binds, as it does a large adsorbed molecule, far too high. The methods' agreement is therefore also counted without it."], "members": [{"member": "0, (*NH)₂(*O)SiF, bond to *O (a back bond)", "note": "Its own record lists a doubt.", "r²SCAN+rVV10": 0.78, "HSE06-D3(BJ)": 1.01, "rev-vdW-DF2": 0.67, "RPBE": 1.21}, {"member": "1, (*NH)(*O)SiF₂, bond to *NH (a back bond)", "note": "Its own record lists a doubt. The bond may stay as a dative one, so this is an addition across it.", "r²SCAN+rVV10": 0.13, "HSE06-D3(BJ)": 0.32, "rev-vdW-DF2": 0.22, "RPBE": 0.79}, {"member": "1, (*NH)(*O)SiF₂, bond to *O (a back bond)", "note": "Its own record lists a doubt.", "r²SCAN+rVV10": 0.04, "HSE06-D3(BJ)": 0.22, "rev-vdW-DF2": 0.11, "RPBE": 0.69}, {"member": "2, (*O)SiF₃, bond to *O (a back bond)", "note": "Its own record lists a doubt. The search also met a form of this surface that is 0.3 eV lower in r²SCAN+rVV10, in which the dative NH₂ has passed a proton to a neighbouring NH₂. So the site as described, from which the energies count, is only metastable.", "r²SCAN+rVV10": 0.2, "HSE06-D3(BJ)": 0.41, "rev-vdW-DF2": 0.34, "RPBE": 0.82}], "agreement": {"margin": 0.03, "all methods but RPBE": {"on_each_member's_sign": {"agree": 4, "disagree": 0}, "on_each_pair's_order": {"agree": 6, "disagree": 0}}, "all methods": {"on_each_member's_sign": {"agree": 4, "disagree": 0}, "on_each_pair's_order": {"agree": 5, "disagree": 0, "too_close_to_tell": 1}}, "HSE06-D3(BJ) against r²SCAN+rVV10": {"on_each_member's_sign": {"agree": 4, "disagree": 0}, "on_each_pair's_order": {"agree": 6, "disagree": 0}, "mean_difference": 0.202, "mean_absolute_difference_as_percent_of_the_mean_size": 70.4, "mean_absolute_difference_in_changes_between_members_as_percent_of_their_mean_size": 7.4}, "rev-vdW-DF2 against r²SCAN+rVV10": {"on_each_member's_sign": {"agree": 4, "disagree": 0}, "on_each_pair's_order": {"agree": 6, "disagree": 0}, "mean_difference": 0.0475, "mean_absolute_difference_as_percent_of_the_mean_size": 35.7, "mean_absolute_difference_in_changes_between_members_as_percent_of_their_mean_size": 33.6}, "RPBE against r²SCAN+rVV10": {"on_each_member's_sign": {"agree": 4, "disagree": 0}, "on_each_pair's_order": {"agree": 5, "disagree": 0, "too_close_to_tell": 1}, "mean_difference": 0.59, "mean_absolute_difference_as_percent_of_the_mean_size": 205.2, "mean_absolute_difference_in_changes_between_members_as_percent_of_their_mean_size": 31.4}}}, {"quantity": "the adsorption energy, in eV", "methods_and_checks": ["Plane-wave PAW DFT on slabs in VASP 6.6.1, with no zero-point terms. A learned potential proposed the structures, r²SCAN+rVV10 converged them, and any other method is a single point on those. Where 17 saddles from the same search were set against experiments, mostly for small molecules on silicon and metals, r²SCAN+rVV10's energy from the gas was off by 0.38 eV on average (70% of their mean size), and too low in 16. Against seven measured activation energies of eliminations from silanes, halodisilanes and germanes in the gas, r²SCAN+rVV10 with zero-point terms was off by 0.18 eV on average (8%), and missed our mark on the changes between like reactions (0.28 eV off, or about 100% of their mean size). On those molecules ωB97M-V (7%) and CCSD(T) (5%) met our marks. The highest step of one atom's removal didn't predict the measured activation energies of eight whole etches of Si and SiO₂, and missed our mark. Three of those, all by halogens or their atoms, had a stage for which no path to a stable product was found, and the other five were off by 0.8 eV on average (about 80%). These checks, and any counts of repeated searches, are from calculations in our DFT code, another code. The quickest 26 of 28 steps that were searched afresh in both codes had the same sort of outcome, though in one a search found only a part of the path. Their r²SCAN+rVV10 barriers and other energies differed by a mean 0.018 eV (under 2%), and by at most 0.05 eV but for two reaction energies (0.13 and 0.28 eV), whose searches probably found different products. The other 2 weren't compared. RPBE has no dispersion term, so can put a state that dispersion binds, as it does a large adsorbed molecule, far too high. The methods' agreement is therefore also counted without it."], "members": [{"member": "0, (*NH)₂(*O)SiF, bond to *O (a back bond)", "note": "Its own record lists a doubt.", "r²SCAN+rVV10": -0.99, "HSE06-D3(BJ)": -0.91, "rev-vdW-DF2": -0.93, "RPBE": -0.57}, {"member": "1, (*NH)(*O)SiF₂, bond to *NH (a back bond)", "note": "Its own record lists a doubt. The bond may stay as a dative one, so this is an addition across it.", "r²SCAN+rVV10": -1.03, "HSE06-D3(BJ)": -0.96, "rev-vdW-DF2": -0.99, "RPBE": -0.67}, {"member": "1, (*NH)(*O)SiF₂, bond to *O (a back bond)", "note": "Its own record lists a doubt.", "r²SCAN+rVV10": -1.03, "HSE06-D3(BJ)": -0.96, "rev-vdW-DF2": -0.99, "RPBE": -0.67}, {"member": "2, (*O)SiF₃, bond to *O (a back bond)", "note": "Its value was withheld. The search also met a form of this surface that is 0.3 eV lower in r²SCAN+rVV10, in which the dative NH₂ has passed a proton to a neighbouring NH₂. So the site as described, from which the energies count, is only metastable."}], "agreement": {"margin": 0.03, "all methods but RPBE": {"on_each_member's_sign": {"agree": 3, "disagree": 0}, "on_each_pair's_order": {"agree": 2, "disagree": 0, "too_close_to_tell": 1}}, "all methods": {"on_each_member's_sign": {"agree": 3, "disagree": 0}, "on_each_pair's_order": {"agree": 2, "disagree": 0, "too_close_to_tell": 1}}, "HSE06-D3(BJ) against r²SCAN+rVV10": {"on_each_member's_sign": {"agree": 3, "disagree": 0}, "on_each_pair's_order": {"agree": 2, "disagree": 0, "too_close_to_tell": 1}, "mean_difference": 0.0733, "mean_absolute_difference_as_percent_of_the_mean_size": 7.2, "mean_absolute_difference_in_changes_between_members_as_percent_of_their_mean_size": null}, "rev-vdW-DF2 against r²SCAN+rVV10": {"on_each_member's_sign": {"agree": 3, "disagree": 0}, "on_each_pair's_order": {"agree": 2, "disagree": 0, "too_close_to_tell": 1}, "mean_difference": 0.0467, "mean_absolute_difference_as_percent_of_the_mean_size": 4.6, "mean_absolute_difference_in_changes_between_members_as_percent_of_their_mean_size": null}, "RPBE against r²SCAN+rVV10": {"on_each_member's_sign": {"agree": 3, "disagree": 0}, "on_each_pair's_order": {"agree": 2, "disagree": 0, "too_close_to_tell": 1}, "mean_difference": 0.38, "mean_absolute_difference_as_percent_of_the_mean_size": 37.4, "mean_absolute_difference_in_changes_between_members_as_percent_of_their_mean_size": null}}}, {"quantity": "the reaction energy, in eV", "methods_and_checks": ["Plane-wave PAW DFT on slabs in VASP 6.6.1, with no zero-point terms. A learned potential proposed the structures, r²SCAN+rVV10 converged them, and any other method is a single point on those. Where 17 saddles from the same search were set against experiments, mostly for small molecules on silicon and metals, r²SCAN+rVV10's energy from the gas was off by 0.38 eV on average (70% of their mean size), and too low in 16. Against seven measured activation energies of eliminations from silanes, halodisilanes and germanes in the gas, r²SCAN+rVV10 with zero-point terms was off by 0.18 eV on average (8%), and missed our mark on the changes between like reactions (0.28 eV off, or about 100% of their mean size). On those molecules ωB97M-V (7%) and CCSD(T) (5%) met our marks. The highest step of one atom's removal didn't predict the measured activation energies of eight whole etches of Si and SiO₂, and missed our mark. Three of those, all by halogens or their atoms, had a stage for which no path to a stable product was found, and the other five were off by 0.8 eV on average (about 80%). These checks, and any counts of repeated searches, are from calculations in our DFT code, another code. The quickest 26 of 28 steps that were searched afresh in both codes had the same sort of outcome, though in one a search found only a part of the path. Their r²SCAN+rVV10 barriers and other energies differed by a mean 0.018 eV (under 2%), and by at most 0.05 eV but for two reaction energies (0.13 and 0.28 eV), whose searches probably found different products. The other 2 weren't compared. RPBE has no dispersion term, so can put a state that dispersion binds, as it does a large adsorbed molecule, far too high. The methods' agreement is therefore also counted without it."], "members": [{"member": "0, (*NH)₂(*O)SiF, bond to *O (a back bond)", "note": "Its own record lists a doubt. It's to the lowest product found. The path's own is -0.76 eV in r²SCAN+rVV10.", "r²SCAN+rVV10": -0.85, "HSE06-D3(BJ)": -0.71, "rev-vdW-DF2": -0.74, "RPBE": -0.55}, {"member": "1, (*NH)(*O)SiF₂, bond to *NH (a back bond)", "note": "Its own record lists a doubt. The bond may stay as a dative one, so this is an addition across it.", "r²SCAN+rVV10": -0.54, "HSE06-D3(BJ)": -0.41, "rev-vdW-DF2": -0.49, "RPBE": 0.03}, {"member": "1, (*NH)(*O)SiF₂, bond to *O (a back bond)", "note": "Its own record lists a doubt. It's to the lowest product found. The path's own is -0.16 eV in r²SCAN+rVV10.", "r²SCAN+rVV10": -0.74, "HSE06-D3(BJ)": -0.67, "rev-vdW-DF2": -0.73, "RPBE": -0.83}, {"member": "2, (*O)SiF₃, bond to *O (a back bond)", "note": "Its own record lists a doubt. The search also met a form of this surface that is 0.3 eV lower in r²SCAN+rVV10, in which the dative NH₂ has passed a proton to a neighbouring NH₂. So the site as described, from which the energies count, is only metastable. It's to the lowest product found. The path's own is -0.52 eV in r²SCAN+rVV10.", "r²SCAN+rVV10": -0.69, "HSE06-D3(BJ)": -0.62, "rev-vdW-DF2": -0.73, "RPBE": -1.64}], "agreement": {"margin": 0.03, "all methods but RPBE": {"on_each_member's_sign": {"agree": 4, "disagree": 0}, "on_each_pair's_order": {"agree": 3, "disagree": 0, "too_close_to_tell": 3}}, "all methods": {"on_each_member's_sign": {"agree": 3, "disagree": 0, "too_close_to_tell": 1}, "on_each_pair's_order": {"agree": 3, "disagree": 3}}, "HSE06-D3(BJ) against r²SCAN+rVV10": {"on_each_member's_sign": {"agree": 4, "disagree": 0}, "on_each_pair's_order": {"agree": 6, "disagree": 0}, "mean_difference": 0.102, "mean_absolute_difference_as_percent_of_the_mean_size": 14.5, "mean_absolute_difference_in_changes_between_members_as_percent_of_their_mean_size": 27.6}, "rev-vdW-DF2 against r²SCAN+rVV10": {"on_each_member's_sign": {"agree": 4, "disagree": 0}, "on_each_pair's_order": {"agree": 3, "disagree": 0, "too_close_to_tell": 3}, "mean_difference": 0.0325, "mean_absolute_difference_as_percent_of_the_mean_size": 7.4, "mean_absolute_difference_in_changes_between_members_as_percent_of_their_mean_size": 50.0}, "RPBE against r²SCAN+rVV10": {"on_each_member's_sign": {"agree": 3, "disagree": 0, "too_close_to_tell": 1}, "on_each_pair's_order": {"agree": 3, "disagree": 3}, "mean_difference": -0.0425, "mean_absolute_difference_as_percent_of_the_mean_size": 67.7, "mean_absolute_difference_in_changes_between_members_as_percent_of_their_mean_size": 505.1}}}]}